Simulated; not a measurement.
{"formula": "LaFeCoSi2", "space_group": "I-4m2", "property": "magnetic moments under pressure", "method": {"name": "r²SCAN, from cells of slightly less and more volume with the shape and atoms relaxed, at 0 K", "program": "dft", "known_error": "In our tests of r²SCAN on three strongly magnetic metals, the net moment's fall with pressure was within 12% of the measured one in two of them, but three times too small in YFe₂, and in 29 crystals whose d ln m/d ln V was 1 or more, another meta-GGA found no magnetic order in half, and typically differed by a factor of two in the rest."}, "notes": ["The remaining notes are on the crystal's structure and ground state.", "r²SCAN puts the magnetic metals Cr, Fe and Co too low in energy beside many of their compounds, so one that has been made can seem unstable, most of all where that element is among its competing phases.", "r²SCAN can give a metal moments that are too large, or that the real one lacks, and can choose the wrong order."], "structure": {"cell": {"a": 4.032, "c": 10.085}, "sites": [["La", "2a", 0, 0, 0], ["Fe", "2c", 0, 0.5, 0.25], ["Co", "2d", 0, 0.5, 0.75], ["Si", "4e", 0, 0, 0.359]], "relaxed_in": "r²SCAN", "starting_structure": "a calculated one from the Open Quantum Materials Database"}, "values": {"log_moment_slope_with_log_volume": 5.68, "hydrostatic_bulk_modulus_GPa": 91.0}, "ground_state": {"method": "r²SCAN", "program": "dft", "energy_above_hull_meV_per_atom": 34, "magnetic_order": "antiferromagnetic"}, "notes_on_the_results": {"notes": ["With 2% less and more volume (steps of 0.02 in ln V), and the shape and atoms relaxed, in the same magnetic order, the pressure changes by +1.89 and −1.75 GPa, which is a bulk modulus of 91.0 GPa. Each 1% of volume changes a by 0.28% and c by 0.45%.", "The integral of the spin density's size, which is 0.57 μB per atom, changes by −12.19% when squeezed and by +10.54% when stretched, so d ln m/d ln V is 5.68."]}, "run_times": {"this_property": ["r²SCAN relaxation in a fixed cell, 5 runs (10 atoms, 576 k-points, spin-polarised): from 13 s (1 step) to 48 s (3 steps) on 16 vCPUs, summing to 2.4 min."]}}